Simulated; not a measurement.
{"formula": "Ba2TeSe2", "space_group": "I4/mmm", "property": "point defect", "of": {"defect": "N on Se's site"}, "method": {"name": "r²SCAN+rVV10 supercell at one k-point, searched from several starting structures in PBEsol, corrected for its size, and set against HSE06's band edges", "program": "VASP 6.6.1, with our DFT code for the band edges and the permittivity, and pydefect 0.10.1 for the correction", "known_error": "Twenty-four acceptors' levels were 0.26 eV from measured ones on average, and mostly too deep, and localised holes were up to 0.8 eV too deep; formation energies were 0.5 eV off for Schottky and Frenkel pairs, nearly all in halides, and a like calculation of neutral oxygen vacancies was 0.8 eV off."}, "notes": ["Charges from +1 to −1 were calculated, in a supercell of 50 atoms whose images lie 11.0 Å apart. There, at one mean-value k-point, away from Γ, VASP relaxed ten defect structures with PBEsol, and then, with r²SCAN+rVV10, the best at each charge that the defect held. A relaxation stops, often at its first step in the second functional, once it is predicted to gain under 4 meV more in the first or 8 meV in the second, and that gain is counted. One that runs out of steps may have up to 50 meV left. The size correction (after Kumagai and Oba) uses a static permittivity of 12 to 27 by axis.", "N₂ is taken as no richer than at 1000 K and 1 bar, and all else is at 0 K.", "The remaining notes are on the crystal's structure and ground state.", "The gap in r²SCAN+rVV10 is typically 20 to 30% too narrow, by our tests."], "caution": "Some of these results are doubtful; see the notes after them.", "structure": {"cell": {"a": 4.527, "c": 16.624}, "sites": [["Ba", "4e", 0, 0, 0.3676], ["Te", "2a", 0, 0, 0], ["Se", "4e", 0, 0, 0.1709]], "relaxed_in": "r²SCAN+rVV10", "starting_structure": "a calculated one from the Alexandria database"}, "values": {"host_band_gap_eV": 1.97, "stable_charges": [1, 0, -1], "transition_levels": [{"charges": "+1/0", "above_valence_band_eV": null, "below_conduction_band_eV": null}, {"charges": "0/-1", "above_valence_band_eV": 0.7, "below_conduction_band_eV": 1.27, "kind": "hole localised at the defect"}], "formation_energy_with_fermi_level_at_valence_band_top_eV": {"+1": 3.9, "0": 4.11, "-1": 4.8}, "formation_energy_with_fermi_level_in_mid_gap_eV": 3.82, "growth_for_these_energies": {"favours_the_defect": "most", "chemical_potentials_from_elements_at_0_K_eV": {"N": -1.03, "Se": -0.45}, "in_equilibrium_with": ["the phases into which the crystal would decompose, in its place", "N₂ gas at 1000 K and 1 bar", "elemental Te", "solid BaSe from the Materials Project", "solid BaTe₃ from the Materials Project"]}, "unpaired_electrons": {"+1": 2, "0": 1, "-1": 0}, "capture_of_a_carrier": {"charge_before": 0, "captures": "electron", "zero_phonon_line_eV": 1.27, "relaxation_energy_eV": 0.46, "mean_phonon_energy_meV": 28, "huang_rhys_factor": 16.4, "classical_barrier_to_nonradiative_capture_eV": 0.35, "emission_peak_if_radiative_eV": 0.81, "emission_width_at_300_K_eV": 0.38}}, "ground_state": {"method": "r²SCAN+rVV10", "program": "our DFT code", "energy_above_hull_meV_per_atom": 30, "magnetic_order": "none"}, "notes_on_the_results": {"notes": ["Aligned by the mean electrostatic potential, HSE06's valence-band top lies 0.29 eV below r²SCAN+rVV10's, and its conduction-band bottom 0.19 eV above r²SCAN+rVV10's, whose gap is 1.49 eV with the supercell's settings. These values leave out spin–orbit coupling, which narrows the ground state's gap by 0.09 eV. Unless it is said below, a deep level stays put while those edges move, so its depth changes by that edge's shift.", "The level (+1/0) isn't settled, since if the localised hole comes out too deep, it comes out too near the valence band. The crossing (+1/−1) doesn't depend on that, and lies 0.45 eV above the valence-band top. At the level (0/−1) the hole is localised on and around one N (one with 5 Ba and 1 Te neighbours). Its energy is taken from the orbital that it empties, in the distorted cell with that orbital filled, since r²SCAN would spread it out, and moves with the valence-band top from r²SCAN to HSE06.", "At a charge of −1, it has 1 Te at 2.16 Å and 5 Ba at 2.57 to 3.05 Å, where Se had 1 Te at 2.84 Å and 5 Ba at 3.27 Å, and one Ba atom has moved 0.9 Å towards the defect's site. At a charge of +1, with two unpaired electrons and 58% of the atoms' spin on one N, it has 1 Te at 2.00 Å and 5 Ba at 2.89 to 3.35 Å, where Se had 1 Te at 2.84 Å and 5 Ba at 3.27 Å. At a charge of 0 the defect has the localised hole. 47% of its orbital is on one N, with 26% on one Te nearby. The N's bond to Te, of 2.16 Å, shortens by 0.10 Å, and its 5 bonds to Ba, of 2.57 to 3.05 Å, lengthen by between 0.06 and 0.21 Å.", "These energies put the crystal 30 meV per atom above its competing phases of other formulas, so it is taken as level with them, which narrows the chemical potentials' range or fixes them.", "At a charge of 0 the defect can capture an electron from the conduction-band bottom, which frees 1.27 eV. The atoms then move, by 4.6 amu^½ Å in mass-weighted distance, and give 0.46 eV to phonons, so the emission peaks at 0.81 eV. Of that relaxation, 0.14 eV is the correction for the cell's size, mostly for the ions' polarisation beyond it. The motion and its forces are only those within the cell. By the forces that set off that motion, the phonons' mean energy is 28 meV, and so the Huang–Rhys factor is 16. That makes the band 0.27 eV wide at half its height in the cold, and 0.38 eV at 300 K. The two states' parabolas cross 0.35 eV up, which is the classical barrier to capture without light. Any error in HSE06's gap passes into these energies. Stiff modes rule the phonons' mean energy, so the Huang–Rhys factor is a lower bound. The electron is taken from its band's edge, though by this method it first traps itself in this crystal, by 0.31 eV, which would lower the zero-phonon line by as much. In our tests in GaN, this method's emission peaks were 0.15 to 0.9 eV too low.", "These numbers aren't settled, and are only for information. Counted from the valence-band top, the runs put the level (+1/0) at 0.21 eV.", "The charge 0 is stable by only 0.24 eV, which is within this method's error, so it may not be stable at all. Each charge's spin was chosen at a k-point that splits degenerate levels, and in PBEsol unless another came close there, so a higher one may be the true one. Only the nearest neighbours are listed, so longer bonds may be left out."]}, "run_times": {"this_property": ["Our DFT code, r²SCAN single point, 2 runs (5 atoms): 6 s (75 k-points) and 6 s (243 k-points) on 4 vCPUs (AMD EPYC).", "Our DFT code, r²SCAN single point with band energies, 3 runs (5 atoms, 75 k-points): from 7 s (bands at 16 k-points) to 11 s (bands at 56 k-points) on 4 vCPUs (AMD EPYC), summing to 25 s.", "Our DFT code, HSE06 single point with band energies (5 atoms, 75 k-points, bands at 5 k-points): 60 s on 16 vCPUs (Intel Xeon).", "Our DFT code, r²SCAN single point with band energies (5 atoms, 147 k-points, bands at 4 k-points): 6 s on 4 vCPUs (Intel Xeon).", "Our DFT code, r²SCAN DFPT Γ-point phonons, permittivity and Born charges with their ground state (5 atoms, 100 k-points, 600-point k-mesh for the density and further k-points of its own for the field's response): 98 s on 4 vCPUs (Intel Xeon).", "pydefect, finite-size charge corrections, 28 runs: 2 to 7 s each on 4 vCPUs (AMD EPYC), summing to 2.0 min.", "Its runs, timed or not, include those on the perfect crystal, and any on an element, but not those behind its hull of competing phases."]}}